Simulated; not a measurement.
{"formula": "Ca2MgAgN", "space_group": "P4/mmm", "property": "relaxed structure and formation energy", "method": {"name": "r²SCAN", "program": "dft", "known_error": "On compounds other than oxides and halides in our tests, it missed measured formation enthalpies by 0.06 eV per atom and volumes by 1.6% on average. Its competing phases and elements may have used any of our builds. Put on one zero, their energies agreed within 0.13 meV per atom in nine of ten, but about one magnetic run in fifty ended in another state."}, "notes": ["A learned potential took the relaxation's first steps, and DFT finished it. No distortion of lower symmetry was looked for, except any that an order of spins or orbitals brings, so the crystal may be unstable against one.", "The hull is built from a list of measured and predicted phases of these elements, in the same method. Most of those were relaxed by a learned potential and then loosely by DFT, which in a few left the potential's cell as it was.", "In our tests the cohesive energies of 22 transition metals missed by 0.4 eV per atom on average, and a compound carries its elements' errors in proportion.", "The states at the Fermi level are averaged over about 0.1 eV.", "The formation energy is relative to fcc Ca, hcp Mg, fcc Ag and N₂ molecules.", "Our list of phases has no other structure of this formula, so none was compared."], "values": {"formation_energy_eV_per_atom": -0.552, "energy_above_hull_meV_per_atom": 89, "cohesive_energy_eV_per_atom": 3.26, "band_gap_eV": 0.0, "states_at_fermi_level_per_eV_per_atom": 0.44, "unenhanced_sommerfeld_coefficient_mJ_per_K2_per_mol_of_atoms": 1.04, "density_g_per_cm3": 3.68, "volume_Å3_per_atom": 20.42, "magnetic_order": "none", "dimensions_of_bonding": 3, "is_polar": false, "nearest_neighbours_Å": {"Mg–N": 2.12, "Ca–N": 2.46, "Ca–Ag": 3.24}, "neighbours": {"Ca": "2 N at 2.46 Å (180° apart), 4 Mg at 3.24 Å and 4 Ag at 3.24 Å", "Mg": "2 N at 2.12 Å (180° apart), 8 Ca at 3.24 Å and 4 Ag at 3.47 Å", "Ag": "8 Ca at 3.24 Å and 4 Mg at 3.47 Å [cuboctahedron]", "N": "2 Mg at 2.12 Å (180° apart) and 4 Ca at 2.46 Å [NMg₂Ca₄ octahedron]"}, "shortest_distances_of_other_pairs_Å": {"Ca–Ca": 3.47}, "lowest_mixture_of_other_formulas": [{"formula": "CaMg2N2", "space_group": "P-3m1", "share_of_atoms": 0.333, "formation_energy_eV_per_atom": -0.98, "structure_is_from": "the Materials Project"}, {"formula": "CaAg", "space_group": "Cmcm", "share_of_atoms": 0.267, "formation_energy_eV_per_atom": -0.306, "structure_is_from": "the Materials Project"}, {"formula": "Ca2N", "space_group": "R-3m", "share_of_atoms": 0.2, "formation_energy_eV_per_atom": -0.897, "structure_is_from": "the Materials Project"}, {"formula": "CaMgAg", "space_group": "Pnma", "share_of_atoms": 0.2, "formation_energy_eV_per_atom": -0.267, "structure_is_from": "OQMD"}], "energy_above_that_mixture_meV_per_atom": 89}, "structure": {"cell": {"a": 4.911, "c": 4.234}, "sites": [["Ca", "2e", 0, 0.5, 0.5], ["Mg", "1a", 0, 0, 0], ["Ag", "1c", 0.5, 0.5, 0], ["N", "1b", 0, 0, 0.5]], "relaxed_in": "r²SCAN", "before_relaxation": {"source": "a calculated one from the Alexandria database", "space_group": "P4/mmm", "cell": {"a": 4.94, "c": 4.276}, "sites": [["Ca", "2e", 0, 0.5, 0.5], ["Mg", "1a", 0, 0, 0], ["Ag", "1c", 0.5, 0.5, 0], ["N", "1b", 0, 0, 0.5]]}}, "notes_on_the_results": {"notes": ["No moments survive from a start with parallel spins."]}, "run_times": {"relaxation_and_ground_state": ["The learned potential PET-MAD, first guess at the structure, which DFT may not use (5 atoms): 11 s on 4 vCPUs (AMD EPYC).", "r²SCAN single point, 4 runs (5 atoms): from 6 s (300 k-points, light settings) to 38 s (96 k-points, spin-polarised) on 4 vCPUs (AMD EPYC), summing to 63 s.", "r²SCAN relaxation, 2 runs (5 atoms, 4 steps): 11 s (360 k-points) and 15 s (784 k-points) on 4 vCPUs (AMD EPYC).", "r²SCAN single point with band energies (5 atoms, 432 k-points, bands at 210 k-points): 14 s on 4 vCPUs (AMD EPYC).", "Together these used 7.6 vCPU-minutes."]}}